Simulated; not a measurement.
{"title": "Au dissolved in MoSi₂", "series": ["Au in silicides, between the sites", "Au in silicides, on a metal's site", "Au in silicides, on a non-metal's site", "Guests in MoSi₂, between the sites", "Guests in MoSi₂, on the Mo site", "Guests in MoSi₂, on the Si site"], "method": "Plane-wave PAW DFT in our DFT code, in a neutral periodic cell of the ideal crystal, of fixed size, at 0 K, with no zero-point energy or spin–orbit coupling. The learned potential PET-OMat-S 1.0 proposed starting structures, and gives none of the values. r²SCAN relaxed them with quicker settings: a 2×2×2 k-mesh, a smearing of 0.2 eV, coarser grids, larger cores for a host's late metals, and plane waves that fade out around 390 eV. r²SCAN's energies are single points at those structures, on a 5×5×5 mesh (interpolated from a coarser one) with that cutoff at 450 eV and a search for lower electronic and magnetic states, and are extrapolated from a smearing of 0.1 eV to none. PBEsol, RPBE and optB86b-vdW gave single points on the coarse mesh, with spin only where r²SCAN has moments and with those structures stretched to each one's own lattice, and take r²SCAN's correction for the mesh.", "definitions": "A solution energy is that of putting one guest atom in the crystal, and is positive where that costs energy. The guest comes from face-centred cubic Au. A removed host atom goes to a reservoir at either of two limits. Each is where the host meets that pure element (body-centred cubic Mo; diamond-cubic Si) or, if that comes first, where the other element's vacancies cost nothing. Each method has its own limits, which are named as in r²SCAN. These are outer bounds, which ignore antisites, the host's other compounds and any that the guest would form. A relaxation volume is by how much the defect would swell the crystal at a fixed shape (which the bulk modulus also assumes), from the cell's pressure. The strain energy is roughly what that swelling would take off the solution energy, and hasn't been taken off. A route's highest saddle includes the making of any vacancy, and so is its activation energy in equilibrium, along its easiest direction. Routes and sites that aren't listed aren't compared, and may be lower.", "known_errors": "These solution energies haven't been checked against measurements. Interstitials' barriers in compounds haven't been checked against measurements. In compounds, activation energies were on average 51% off the measured ones, and 9 of 10 were too high. That misses our mark for the values. In tests, a final mesh 1.6 times as dense moved 9 solution energies by 0.03 eV on average (0.9% of their size, and 0.06 eV at most). Cells of twice the size moved 15 solution energies by 0.05 eV on average (1.4% of their size, and 0.19 eV at most). VASP in our DFT code's place moved 9 solution energies by 0.01 eV on average (0.3% of their size, and 0.03 eV at most).", "doubts": ["Some of these results are doubtful; see the notes after them."], "host": {"name": "MoSi₂", "structure": "tetragonal MoSi₂ type", "space_group": "I4/mmm (139)", "r²SCAN lattice constants, Å": [3.202, 3.202, 7.819], "r²SCAN bulk modulus, GPa": 219, "supercell": "192 sites, at least 15.01 Å from their images", "formation energy, eV per atom": {"r²SCAN": -0.47, "PBEsol": -0.6, "RPBE": -0.46, "optB86b-vdW": -0.46}, "r²SCAN mean Bader charges, e": {"Mo": 0.15, "Si": -0.08}, "r²SCAN chemical potentials, in eV from the pure elements'": {"Mo-rich": {"Mo": 0.0, "Si": -0.71}, "Si-rich": {"Mo": -1.41, "Si": 0.0}}}, "sites": {"on the Mo site": {"solution energy, eV": {"against pure Mo": {"r²SCAN": 4.3, "PBEsol": 3.82, "RPBE": 3.82, "optB86b-vdW": 3.78}, "Mo-rich": {"r²SCAN": 4.3, "PBEsol": 3.82, "RPBE": 3.82, "optB86b-vdW": 3.78}, "Si-rich": {"r²SCAN": 2.89, "PBEsol": 2.02, "RPBE": 2.44, "optB86b-vdW": 2.4}}, "agreement": "r²SCAN, PBEsol, RPBE and optB86b-vdW put its value against pure Mo from 3.78 to 4.30 eV, a spread of 12% of r²SCAN's value.", "in r²SCAN": {"guest's nearest atoms' distances, Å": {"Si": [2.69, 2.69, 2.69, 2.69, 2.69, 2.69, 2.69, 2.69, 2.71, 2.71], "Mo": [3.23, 3.23, 3.23, 3.23]}, "guest's Bader charge, e": -0.88, "guest's Bader volume, Å³": 18.5, "guest's moment, μB": 0.0, "relaxation volume, Å³": 6.1, "those distances in the perfect crystal, Å": {"Si": [2.6, 2.6, 2.6, 2.6, 2.6, 2.6, 2.6, 2.6, 2.62, 2.62], "Mo": [3.2, 3.2, 3.2, 3.2]}, "guest's distance from the site, Å": 0.0, "largest move of a host atom, Å": 0.09, "strain energy of the fixed cell, eV": 0.01, "atoms around the guest (x y z from it, Å)": "Si 1.66 -1.66 1.30; Si 1.66 -1.66 -1.30; Si 1.66 1.66 1.30; Si 1.66 1.66 -1.30; Si -1.66 -1.66 1.30; Si -1.66 -1.66 -1.30; Si -1.66 1.66 -1.30; Si -1.66 1.66 1.30; Si 0.00 0.00 2.71; Si 0.00 0.00 -2.71; Mo 0.00 -3.23 0.00; Mo 3.23 0.00 0.00; Mo -3.23 0.00 0.00; Mo 0.00 3.23 0.00"}}, "on the Si site": {"solution energy, eV": {"against pure Si": {"r²SCAN": 2.88, "PBEsol": 2.73, "RPBE": 2.6, "optB86b-vdW": 2.55}, "Mo-rich": {"r²SCAN": 2.17, "PBEsol": 1.83, "RPBE": 1.91, "optB86b-vdW": 1.86}, "Si-rich": {"r²SCAN": 2.88, "PBEsol": 2.73, "RPBE": 2.6, "optB86b-vdW": 2.55}}, "agreement": "r²SCAN, PBEsol, RPBE and optB86b-vdW put its value against pure Si from 2.55 to 2.88 eV, a spread of 11% of r²SCAN's value.", "in r²SCAN": {"guest's nearest atoms' distances, Å": {"Si": [2.57, 2.57, 2.57, 2.57, 2.6, 3.18, 3.18, 3.18, 3.18], "Mo": [2.69, 2.76, 2.76, 2.76, 2.76]}, "guest's Bader charge, e": -0.99, "guest's Bader volume, Å³": 17.2, "guest's moment, μB": 0.0, "relaxation volume, Å³": 7.6, "those distances in the perfect crystal, Å": {"Si": [2.58, 2.63, 2.63, 2.63, 2.63, 3.2, 3.2, 3.2, 3.2], "Mo": [2.6, 2.6, 2.6, 2.6, 2.62]}, "guest's distance from the site, Å": 0.08, "largest move of a host atom, Å": 0.15, "strain energy of the fixed cell, eV": 0.02, "atoms around the guest (x y z from it, Å)": "Si 1.58 1.58 1.25; Si -1.58 1.58 1.25; Si 1.58 -1.58 1.25; Si -1.58 -1.58 1.25; Si 0.00 0.00 -2.60; Mo 0.00 0.00 2.69; Mo 1.67 1.67 -1.42; Mo -1.67 1.67 -1.42; Mo 1.67 -1.68 -1.42; Mo -1.67 -1.68 -1.42; Si 0.00 3.18 -0.09; Si 3.18 0.00 -0.09; Si -3.18 0.00 -0.09; Si 0.00 -3.18 -0.09"}}, "added, as an interstitial": {"solution energy, eV": {"r²SCAN": 5.92, "PBEsol": 5.77, "RPBE": 5.63, "optB86b-vdW": 5.53}, "agreement": "r²SCAN, PBEsol, RPBE and optB86b-vdW put it from 5.53 to 5.92 eV, a spread of 7% of r²SCAN's value.", "in r²SCAN": {"form": "The guest lies off the sites, 1.73 Å from the nearest.", "guest's nearest atoms' distances, Å": {"Si": [2.23, 2.23, 2.23, 2.23], "Mo": [2.67, 2.67, 2.67, 2.67]}, "guest's Bader charge, e": -2.55, "guest's Bader volume, Å³": 20.6, "guest's moment, μB": 0.0, "relaxation volume, Å³": 29.2, "atoms around the guest (x y z from it, Å)": "Si 0.00 2.13 0.67; Si 0.00 -2.13 0.67; Si 2.13 0.00 -0.67; Si -2.13 0.00 -0.67; Mo 1.72 0.00 2.04; Mo 0.00 -1.72 -2.04; Mo 0.00 1.72 -2.04; Mo -1.72 0.00 2.04", "strain energy of the fixed cell, eV": 0.23}}}, "notes_on_the_results": {"doubts": ["In r²SCAN the guest and a vacancy on the Si sites still repel by 0.55 eV when 4.53 Å apart. If that comes from the cell's size, that site's solution, binding and activation energies are off by up to as much.", "The route as an interstitial has doubts, which its own record lists.", "The route by Mo vacancies has doubts, which its own record lists.", "The route by Si vacancies has doubts, which its own record lists."]}, "run_times": ["r²SCAN relaxation of the perfect supercell, in our DFT code (192 atoms): 129 s on 16 vCPUs (AMD EPYC).", "r²SCAN single points at the full cutoff, on the fine mesh with a search for lower electronic states, and on the coarse mesh, in our DFT code, 8 runs (192 to 193 atoms): 595 to 1,169 s each on 32 vCPUs (AMD EPYC, Intel Xeon).", "single points in PBEsol, RPBE, optB86b-vdW, in our DFT code, 4 runs (192 to 193 atoms): 216 to 1,542 s each on 8 vCPUs (AMD EPYC).", "relaxations of a reference crystal or molecule in each functional, in our DFT code, 8 runs (1 to 8 atoms): 5 to 59 s each on 8 vCPUs (AMD EPYC, Intel Xeon).", "a search for single sites' forms with the learned potential PET-OMat-S 1.0, which only proposes structures, 2 runs (192 atoms): 94 to 155 s each on 4 vCPUs (AMD EPYC).", "r²SCAN relaxations of one site, in our DFT code, 2 runs (192 atoms): 201 to 271 s each on 8 vCPUs (AMD EPYC).", "a search for forms and paths with the learned potential PET-OMat-S 1.0, which only proposes structures (193 atoms): 916 s on 8 vCPUs (AMD EPYC).", "a stretch of the search for the lowest path, which is many r²SCAN relaxations and elastic bands, in our DFT code, 5 runs (193 atoms): 2,606 to 3,157 s each on 16 vCPUs (AMD EPYC, Intel Xeon)."]}